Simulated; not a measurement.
{"formula": "Ba3Zn4Ge4", "space_group": "Immm", "property": "electric field gradients and quadrupole couplings", "method": {"name": "r²SCAN", "program": "dft", "known_error": "In our tests on 74 crystals, 83 quadrupole couplings of various elements lay typically 10% from the measured ones, and within 25% four times in five, though small ones can be far off."}, "notes": ["The gradients are for atoms at rest. Vzz is the tensor's principal value of largest size. A coupling is the size of eQVzz/h, for the isotope's tabulated quadrupole moment Q (Stone, IAEA, INDC(NDS)-0833, 2021). A site's number counts its element's sites in the structure's order."], "caution": "Some of these results are doubtful; see the notes after them.", "structure": {"cell": {"a": 4.434, "b": 4.795, "c": 25.576}, "sites": [["Ba", "2a", 0, 0, 0], ["Ba", "4j", 0.5, 0, 0.1523], ["Zn", "4i", 0, 0, 0.2521], ["Zn", "4j", 0.5, 0, 0.4032], ["Ge", "4i", 0, 0, 0.4492], ["Ge", "4j", 0.5, 0, 0.3035]], "relaxed_in": "r²SCAN", "starting_structure": "a calculated one from the Open Quantum Materials Database"}, "values": {"sites": {"Ba1": {"Vzz_1e21_V_per_m2": 2.82, "asymmetry": 0.41, "isotope": "137Ba", "quadrupole_coupling_size_MHz": 16.1, "highest_NQR_line_MHz": 8.26}, "Ba2": {"Vzz_1e21_V_per_m2": -3.81, "asymmetry": 0.36, "isotope": "137Ba", "quadrupole_coupling_size_MHz": 21.7, "highest_NQR_line_MHz": 11.1}, "Zn1": {"Vzz_1e21_V_per_m2": 2.97, "asymmetry": 0.28, "Vzz_axis": "along b", "isotope": "67Zn", "quadrupole_coupling_size_MHz": 8.75, "highest_NQR_line_MHz": 2.59}, "Zn2": {"Vzz_1e21_V_per_m2": 7.79, "asymmetry": 0.11, "Vzz_axis": "along b", "isotope": "67Zn", "quadrupole_coupling_size_MHz": 23.0, "highest_NQR_line_MHz": 6.88}, "Ge1": {"Vzz_1e21_V_per_m2": 8.38, "asymmetry": 0.59, "isotope": "73Ge", "quadrupole_coupling_size_MHz": 39.7, "highest_NQR_line_MHz": 6.43}, "Ge2": {"Vzz_1e21_V_per_m2": -1.66, "asymmetry": 0.15, "isotope": "73Ge", "quadrupole_coupling_size_MHz": 7.89, "highest_NQR_line_MHz": 1.31}}}, "ground_state": {"method": "r²SCAN", "program": "dft", "energy_above_hull_meV_per_atom": 9, "magnetic_order": "none"}, "notes_on_the_results": {"notes": ["At Ba1, Ba2, Ge1 and Ge2, a coarser mesh of k-points may change the gradient by up to a quarter, or by 0.04 × 10²¹ V/m² where it is small."]}, "run_times": {"this_property": ["r²SCAN single point with electric field gradients, 2 runs (11 atoms): 15 s (432 k-points) and 18 s (675 k-points) on 16 vCPUs (AMD EPYC)."]}}